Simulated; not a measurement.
{"formula": "Ta2O5", "space_group": "C2/m", "property": "Pockels effect", "method": {"name": "the symmetry of the structure as r²SCAN+rVV10 relaxed it, within 0.03 Å", "program": "dft", "known_error": "It is exact for that structure, but the relaxation can lose a weak distortion, and can't find one that the starting structure's symmetry forbids."}, "notes": ["The values leave out spin–orbit coupling.", "The remaining notes are on the crystal's structure and ground state.", "The gap in r²SCAN+rVV10 is typically 20 to 30% too narrow, by our tests."], "caution": "The crystal's structure or ground state is in some doubt; see the notes after the results.", "values": {"largest_r_pm_per_V": 0.0, "largest_n3r_pm_per_V": 0.0, "largest_n3r_over_the_permittivity_along_the_field_pm_per_V": 0.0}, "structure": {"cell": {"a": 38.951, "b": 3.83, "c": 3.868, "beta": 90.11}, "sites": [["Ta", "4i", 0.0487, 0, 0.0242], ["Ta", "4i", 0.2847, 0, 0.0279], ["Ta", "4i", 0.382, 0, 0.0299], ["O", "2a", 0, 0, 0], ["O", "4i", 0.0499, 0, 0.5059], ["O", "4i", 0.1049, 0, 0.9948], ["O", "4i", 0.2284, 0, 0.9971], ["O", "4i", 0.2834, 0, 0.51], ["O", "4i", 0.3333, 0, 0.0074], ["O", "4i", 0.3832, 0, 0.5119], ["O", "4i", 0.4383, 0, 0.0009]], "relaxed_in": "r²SCAN+rVV10", "starting_structure": "a calculated one from the Materials Project"}, "ground_state": {"method": "r²SCAN+rVV10", "program": "dft", "energy_above_hull_meV_per_atom": 34, "magnetic_order": "none"}, "notes_on_the_results": {"notes": ["It is zero, since the crystal has an inversion centre.", "The remaining notes are on the crystal's structure and ground state.", "The crystal's relaxation began in space group C2 with 21 atoms in the primitive cell, and ended within 0.03 Å of the higher symmetry of space group C2/m.", "The crystal's strongest bonds, judged by their lengths, formed layers before its relaxation, and now form a three-dimensional network.", "The crystal lies 34 meV per atom above another structure of this formula, one built by analogy with a form of Nb₂O₅, in space group C2/c."]}}